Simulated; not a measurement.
{"formula": "Pd3Ge2", "space_group": "Cmcm", "property": "plasma frequency and Fermi velocity", "method": {"name": "r²SCAN", "program": "The DFT code and BoltzTraP2 26.3.1", "known_error": "In our tests on 28 metals, its plasma frequencies missed the measured ones by 13% in the median and were mostly too high, most of all in the magnets Fe and FeSn, at 1.7 and 2.6 times the measured."}, "notes": ["BoltzTraP2 interpolated the bands from 599 irreducible k-points. The sums over the Fermi surface are at 300 K, without spin–orbit coupling. The plasma frequency is Drude's, unscreened. All electrons are taken to have one mean free path λ, which isn't calculated. Correlations that make electrons heavier are left out."], "caution": "The crystal's structure or ground state is in some doubt; see the notes after the results.", "structure": {"cell": {"a": 3.279, "b": 12.537, "c": 7.695}, "sites": [["Pd", "4c", 0, 0.464, 0.25], ["Pd", "8f", 0, 0.341, 0.5564], ["Ge", "4a", 0, 0, 0], ["Ge", "4c", 0, 0.2594, 0.25]], "relaxed_in": "r²SCAN", "starting_structure": "a calculated one from the Open Quantum Materials Database"}, "values": {"plasma_frequency_eV": 5.31, "rms_fermi_velocity_1e5_m_per_s": 7.68, "resistivity_times_mean_free_path_1e-16_ohm_m2": 13.9, "lowest_plasma_frequency_eV": 4.46, "highest_plasma_frequency_eV": 6.7, "resistivity_times_mean_free_path_along_best_axis_1e-16_ohm_m2": 9.03, "resistivity_times_mean_free_path_along_worst_axis_1e-16_ohm_m2": 19.5}, "ground_state": {"method": "r²SCAN", "program": "dft", "energy_above_hull_meV_per_atom": 40, "magnetic_order": "none"}, "notes_on_the_results": {"notes": ["The plasma frequency is 6.70 eV along a, 4.47 along c and 4.46 along b, with a root mean square of 5.31. On their own k-mesh, these sums have 0.29 states per eV and atom at the Fermi level.", "The resistivity times λ is 9.03 × 10⁻¹⁶ Ω m² along a, 18.4 along b and 19.5 along c, with a harmonic mean of 13.9.", "The remaining notes are on the crystal's structure and ground state.", "Another structure of this formula, one built by analogy with a form of Pt₃Ge₂, in space group Pnma, lies 5 meV per atom below the crystal."]}, "run_times": {"this_property": ["r²SCAN single point with band energies, 5 runs (10 atoms, 288 k-points): from 9 s (bands at 320 k-points) to 24 s (bands at 599 k-points) on 16 vCPUs (AMD EPYC), summing to 76 s.", "BoltzTraP2, band interpolation and Boltzmann transport, 3 runs (10 atoms, 6 bands): from 7 s (96 irreducible k-points) to 9 s (599 irreducible k-points) on 4 vCPUs (AMD EPYC), summing to 23 s.", "Together these used 22 vCPU-minutes."]}}